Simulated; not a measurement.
{"formula": "Y2MgCu3Ga4", "space_group": "P-4m2", "property": "orbital make-up of the electronic states", "method": {"name": "r²SCAN, with Löwdin's projections of the states", "program": "our DFT code", "known_error": "In our tests on 61 crystals, our DFT code and VASP agreed within 0.05 eV on a centre and 1 point on a share nine times in ten, but another choice of orbitals often changes a share by 10 to 60% of itself, and typically moves a centre by 0.1 eV, or by 0.3 for an early metal's d and 0.7 for a metal's p."}, "notes": ["Our DFT code projects the states on free atoms' orbitals, made orthogonal by Löwdin's method, and our own script averages over energy, so counts and shares are approximate.", "A shell's centre is the mean energy of the middle 80% of its filled states, over all its element's atoms, and its marks are the means around their 10% and 90% points. Its count includes its share of the bonds, so a formally empty shell has one too.", "Energies are from the Fermi level, and states are counted down to −12 eV, or −17 for Y 4d, Ga 4s and Ga 4p. A shell may have gaps between its marks, so its centre is a mean and needn't be a level. Weight in a distant band can pull a mark far out, and the centre too.", "Densities of states are of both spins, and are converged to about 5%, except beside narrow peaks and in dips. Those at the Fermi level are averaged over about 0.1 eV, so beside a steep edge they take in its tail.", "The rest of the states lies in shells that aren't named, such as most elements' outer s, or in no orbital, as between the atoms. Most metals' empty p shells aren't projected on, so their neighbours' counts and shares take in part of that weight.", "The d shell of Y is wide enough to take in part of the neighbours' states, so its weight in the filled states and at the Fermi level can be too high."], "values": {"filled_shells": {"Y 4d": {"electrons_per_atom": 2.1, "centre_eV": -2.21, "lower_mark_eV": -6.6, "upper_mark_eV": -0.3}, "Cu 3d": {"electrons_per_atom": 9.7, "centre_eV": -3.39, "lower_mark_eV": -4.1, "upper_mark_eV": -2.5}, "Ga 4s": {"electrons_per_atom": 1.2, "centre_eV": -6.56, "lower_mark_eV": -9.0, "upper_mark_eV": -2.2}, "Ga 4p": {"electrons_per_atom": 2.7, "centre_eV": -2.6, "lower_mark_eV": -6.3, "upper_mark_eV": -0.5}}, "states_at_the_fermi_level_per_eV_per_atom": 0.45, "mean_states_per_eV_per_atom_in_ranges_from_the_fermi_level": {"−1.5 to 0 eV": 0.52, "−0.3 to 0 eV": 0.47, "0 to 0.3 eV": 0.42, "0 to 1.5 eV": 0.31}, "shares_at_the_fermi_level_percent": {"Ga 4p": 46, "Y 4d": 35, "Cu 3d": 8, "Ga 4s": 3, "the rest": 9}, "states_at_the_fermi_level_per_eV_per_atom_of_its_element": {"Y 4d": 0.79, "Cu 3d": 0.12, "Ga 4s": 0.03, "Ga 4p": 0.51}}, "structure": {"cell": {"a": 4.061, "c": 10.742}, "sites": [["Y", "2g", 0, 0.5, 0.2644], ["Mg", "1a", 0, 0, 0], ["Cu", "1b", 0.5, 0.5, 0], ["Cu", "2g", 0, 0.5, 0.6282], ["Ga", "1c", 0.5, 0.5, 0.5], ["Ga", "1d", 0, 0, 0.5], ["Ga", "2g", 0, 0.5, 0.8475]], "relaxed_in": "r²SCAN", "starting_structure": "a calculated one from the Alexandria database"}, "ground_state": {"method": "r²SCAN", "program": "our DFT code", "energy_above_hull_meV_per_atom": 49, "magnetic_order": "none"}, "notes_on_the_results": {"notes": ["Within 1.5 eV of the Fermi level the density of states, per eV and atom and averaged over about 0.1 eV, is highest (0.58) at −1.25 eV. Within 1.5 eV of the Fermi level it is lowest (0.20) at +1.00 eV."]}, "run_times": {"this_property": ["Our DFT code, r²SCAN single point with density of states (10 atoms, 324 k-points, 1,536-point k-mesh for the density of states): 31 s on 16 vCPUs (AMD EPYC)."]}}